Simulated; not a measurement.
{"formula": "Y2Zr2S7", "space_group": "Imm2", "property": "Raman spectrum", "method": {"name": "harmonic modes at Γ, from force constants, Born charges and Raman tensors by perturbation theory in r²SCAN, with Placzek's formula for a powder's areas at 532 nm and 300 K, off resonance", "program": "The DFT code, with our own scripts for the modes, their symmetries and their areas", "known_error": "In our tests on 40 insulators, half of 110 measured Raman lines were met within 1.4%, and nine in ten within 7%."}, "notes": ["Strongest means of largest area. Widths aren't calculated, and a narrow line may stand taller.", "Only a few kinds of bond are examined in naming a mode's motion, so it may also stretch others.", "Stability away from Γ wasn't calculated."], "caution": "Some of these results are doubtful; see the notes after them.", "values": {"lines_allowed_by_symmetry": 30, "strongest_line_cm-1": null, "strongest_line_percent_of_area": null, "strongest_line_efficiency_1e-9_per_cm_per_sr": null, "total_efficiency_1e-9_per_cm_per_sr": null, "lines": [{"frequency_cm-1": 57, "symmetry": "B2", "area_percent_of_strongest": null, "kinetic_energy_and_motion": "Y 45%, S 44%"}, {"frequency_cm-1": 76, "symmetry": "A1", "area_percent_of_strongest": null, "kinetic_energy_and_motion": "Y 86%"}, {"frequency_cm-1": 94, "symmetry": "B1", "area_percent_of_strongest": null, "kinetic_energy_and_motion": "Zr 92%"}, {"frequency_cm-1": 101, "symmetry": "A2", "area_percent_of_strongest": null, "kinetic_energy_and_motion": "Y 83%, S 17%"}, {"frequency_cm-1": 108, "symmetry": "B1", "area_percent_of_strongest": null, "kinetic_energy_and_motion": "Zr 48%, Y 40%"}, {"frequency_cm-1": 114, "symmetry": "A1", "area_percent_of_strongest": null, "kinetic_energy_and_motion": "Zr 47%, Y 42%"}, {"frequency_cm-1": 125, "symmetry": "A2", "area_percent_of_strongest": null, "kinetic_energy_and_motion": "S 100%; stretches Zr–S and Y–S"}, {"frequency_cm-1": 133, "symmetry": "B2", "area_percent_of_strongest": null, "kinetic_energy_and_motion": "S 39%, Zr 37%, Y 24%"}, {"frequency_cm-1": 157, "symmetry": "B2", "area_percent_of_strongest": null, "kinetic_energy_and_motion": "S 56%, Y 26%, Zr 18%; stretches Y–S"}, {"frequency_cm-1": 163, "symmetry": "B2", "area_percent_of_strongest": null, "kinetic_energy_and_motion": "S 82%, Y 15%; stretches Y–S"}, {"frequency_cm-1": 173, "symmetry": "A1", "area_percent_of_strongest": null, "kinetic_energy_and_motion": "S 82%; stretches Y–S and Zr–S"}, {"frequency_cm-1": 182, "symmetry": "B1", "area_percent_of_strongest": null, "kinetic_energy_and_motion": "S 74%, Zr 18%; stretches Zr–S and Y–S"}, {"frequency_cm-1": 189, "symmetry": "A1", "area_percent_of_strongest": null, "kinetic_energy_and_motion": "Zr 72%, S 15%"}, {"frequency_cm-1": 190, "symmetry": "B2", "area_percent_of_strongest": null, "kinetic_energy_and_motion": "S 74%, Y 18%; stretches Y–S"}, {"frequency_cm-1": 208, "symmetry": "B1", "area_percent_of_strongest": null, "kinetic_energy_and_motion": "S 96%; stretches Zr–S"}, {"frequency_cm-1": 230, "symmetry": "B1", "area_percent_of_strongest": null, "kinetic_energy_and_motion": "S 91%; stretches Zr–S"}, {"frequency_cm-1": 241, "symmetry": "B2", "area_percent_of_strongest": null, "kinetic_energy_and_motion": "S 41%, Y 35%, Zr 24%"}, {"frequency_cm-1": 245, "symmetry": "A2", "area_percent_of_strongest": null, "kinetic_energy_and_motion": "S 99%; stretches Zr–S and Y–S"}, {"frequency_cm-1": 246, "symmetry": "B2", "area_percent_of_strongest": null, "kinetic_energy_and_motion": "S 79%, Zr 20%; stretches Zr–S"}, {"frequency_cm-1": 248, "symmetry": "A1", "area_percent_of_strongest": null, "kinetic_energy_and_motion": "S 88%; stretches Zr–S"}, {"frequency_cm-1": 271, "symmetry": "A1", "area_percent_of_strongest": null, "kinetic_energy_and_motion": "S 91%; stretches Zr–S"}, {"frequency_cm-1": 276, "symmetry": "B2", "area_percent_of_strongest": null, "kinetic_energy_and_motion": "S 65%, Zr 34%; stretches Zr–S"}, {"frequency_cm-1": 284, "symmetry": "A2", "area_percent_of_strongest": null, "kinetic_energy_and_motion": "S 84%, Y 16%; stretches Y–S"}, {"frequency_cm-1": 290, "symmetry": "B1", "area_percent_of_strongest": null, "kinetic_energy_and_motion": "S 84%, Y 16%; stretches Y–S"}, {"frequency_cm-1": 297, "symmetry": "A1", "area_percent_of_strongest": null, "kinetic_energy_and_motion": "S 82%; stretches Y–S"}, {"frequency_cm-1": 308, "symmetry": "B2", "area_percent_of_strongest": null, "kinetic_energy_and_motion": "S 86%; stretches Zr–S"}, {"frequency_cm-1": 317, "symmetry": "A1", "area_percent_of_strongest": null, "kinetic_energy_and_motion": "S 99%; stretches Zr–S and Y–S"}, {"frequency_cm-1": 345, "symmetry": "A1", "area_percent_of_strongest": null, "kinetic_energy_and_motion": "S 99%; stretches Y–S and Zr–S"}, {"frequency_cm-1": 347, "symmetry": "B2", "area_percent_of_strongest": null, "kinetic_energy_and_motion": "S 97%; stretches Y–S"}, {"frequency_cm-1": 366, "symmetry": "A1", "area_percent_of_strongest": null, "kinetic_energy_and_motion": "S 92%; stretches Y–S and Zr–S"}], "optical_modes_by_where_symmetry_allows_them": {"Raman": "4A2", "Raman and infrared": "10A1 + 6B1 + 10B2"}, "mean_electronic_permittivity": null}, "structure": {"cell": {"a": 3.802, "b": 13.736, "c": 8.365}, "sites": [["Y", "4d", 0, 0.2325, 0], ["Zr", "2a", 0, 0, 0.2576], ["Zr", "2b", 0, 0.5, 0.204], ["S", "2a", 0, 0, 0.926], ["S", "4d", 0, 0.1035, 0.5236], ["S", "4d", 0, 0.319, 0.2962], ["S", "4d", 0, 0.3725, 0.7082]], "relaxed_in": "r²SCAN", "starting_structure": "a calculated one from the Alexandria database"}, "ground_state": {"method": "r²SCAN", "program": "dft", "energy_above_hull_meV_per_atom": 85, "magnetic_order": "none"}, "notes_on_the_results": {"notes": ["In r²SCAN the crystal has almost no gap, so any laser would be in resonance.", "In r²SCAN the least direct gap is only 0.29 eV, under our limit of 0.3 eV, below which the response to a field may not be converged.", "In r²SCAN the least direct gap is only 0.29 eV, under our limit of 0.7 eV, below which a response of third order depends strongly on the gap, and may not be converged. So the lines' areas, the permittivity and any longitudinal frequency are unsettled, and nothing that rests on them counts as a value.", "By the unsettled areas, the line of largest area, at 114 cm⁻¹ and of symmetry A1, has an efficiency of 11163 × 10⁻⁹ per cm and steradian, and 26% of the area of all the transverse lines. Together, they have 43247 × 10⁻⁹ per cm and steradian.", "In the vibration at 114 cm⁻¹, with the largest move of an atom taken as 0.1 Å, the first-order changes of length include −0.06 to +0.09 Å for Zr–S (2.60 to 2.81 Å long, and changing most at 2.77) and −0.06 to +0.06 Å for Y–S (2.65 to 3.11 Å long, and changing most at 3.11).", "For the three strongest lines by the unsettled areas, the sites with at least 15% of the kinetic energy are: Y (42%) and Zr1 (38%) in the A1 line at 114 cm⁻¹; S4 (56%), S2 (22%) and S1 (18%) in the A1 line at 317 cm⁻¹; Zr2 (51%) and Zr1 (21%) in the A1 line at 189 cm⁻¹. An element's sites are numbered in the structure's order.", "With a least direct gap of only 0.29 eV in r²SCAN, the Raman strengths are rough, and in our test a gap of 1.2 eV gave ZnO the wrong strongest line. They grow fast as a gap narrows, so any error in the gap shows in them, and a laser of 2.33 eV that is near the real gap, or above it, gives other strengths, by resonance.", "Polar modes are given at their transverse frequencies, with only the Raman area that is scattered within about 15 cm⁻¹ of those. Their longitudinal and oblique waves scatter at other frequencies, up to 384 cm⁻¹, and are left out of the lines, the total and the shares.", "The remaining notes are on the crystal's structure and ground state.", "In a separate calculation of its elastic constants at 0 K, a strain lowered the structure's energy, so it came out mechanically unstable. These values are for it undistorted.", "In r²SCAN, a gap as narrow as this crystal's is often half the real one, or less."]}, "run_times": {"this_property": ["r²SCAN DFPT Γ-point phonons with their ground state, 2 runs (11 atoms): 75 s (216 k-points) and 2.2 min (864 k-points) on 16 vCPUs (Intel Xeon).", "r²SCAN DFPT Γ-point phonons, permittivity and Born charges with their ground state (11 atoms, 216 k-points, further k-points of its own for the field's response): 1.8 min on 16 vCPUs (Intel Xeon).", "r²SCAN DFPT Raman tensors and χ⁽²⁾ with their ground state (11 atoms, 60 k-points, 480-point k-mesh for the density and further k-points of its own for the field's response): 15 min on 16 vCPUs (Intel Xeon).", "Together these used 5.5 vCPU-hours."]}}